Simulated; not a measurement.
{"formula": "Au2Zn5", "space_group": "C2/c", "property": "plasma frequency and Fermi velocity", "method": {"name": "r²SCAN", "program": "The DFT code and BoltzTraP2 26.3.1", "known_error": "In our tests on 28 metals, its plasma frequencies missed the measured ones by 13% in the median and were mostly too high, most of all in the magnets Fe and FeSn, at 1.7 and 2.6 times the measured."}, "notes": ["BoltzTraP2 interpolated the bands from 16674 irreducible k-points. The sums over the Fermi surface are at 300 K, without spin–orbit coupling. The plasma frequency is Drude's, unscreened. All electrons are taken to have one mean free path λ, which isn't calculated. Correlations that make electrons heavier are left out."], "values": {"plasma_frequency_eV": 6.82, "rms_fermi_velocity_1e5_m_per_s": 9.98, "resistivity_times_mean_free_path_1e-16_ohm_m2": 11.4, "lowest_plasma_frequency_eV": 6.22, "highest_plasma_frequency_eV": 7.47, "resistivity_times_mean_free_path_along_best_axis_1e-16_ohm_m2": 9.44, "resistivity_times_mean_free_path_along_worst_axis_1e-16_ohm_m2": 13.4}, "structure": {"cell": {"a": 14.192, "b": 4.566, "c": 7.177, "beta": 102.51}, "sites": [["Au", "8f", 0.1231, 0.1837, 0.1007], ["Zn", "4e", 0, 0.825, 0.25], ["Zn", "8f", 0.0716, 0.3211, 0.4279], ["Zn", "8f", 0.1931, 0.3053, 0.7849]], "relaxed_in": "r²SCAN", "starting_structure": "a calculated one from the Alexandria database"}, "ground_state": {"method": "r²SCAN", "program": "dft", "energy_above_hull_meV_per_atom": 26, "magnetic_order": "none"}, "notes_on_the_results": {"notes": ["The plasma frequency is 7.47 eV along b, 6.73 along [10−1] and 6.22 at 24° from the normal to the ab plane, with a root mean square of 6.82. On their own k-mesh, these sums have 0.29 states per eV and atom at the Fermi level.", "The resistivity times λ is 9.44 × 10⁻¹⁶ Ω m² along b, 12.0 at 17° from a and 13.4 at 17° from the normal to the ab plane, with a harmonic mean of 11.4."]}, "run_times": {"this_property": ["r²SCAN single point with band energies, 29 runs (14 atoms, 225 k-points): from 12 s (bands at 102 k-points) to 63 s (bands at 1,191 k-points) on 16 vCPUs (AMD EPYC), summing to 22 min.", "BoltzTraP2, band interpolation and Boltzmann transport, 4 runs (14 atoms, 7 bands): from 11 s (102 irreducible k-points) to 29 s (2,018 irreducible k-points) on 4 vCPUs (AMD EPYC), summing to 64 s.", "BoltzTraP2, band interpolation and Boltzmann transport, 2 runs (14 atoms, 7 bands): 87 s (5,457 irreducible k-points) and 15 min (16,674 irreducible k-points) on 32 vCPUs.", "Together these used 15 vCPU-hours."]}}